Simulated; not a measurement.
{"formula": "Na4PaF10", "space_group": "P4/m", "property": "magnetic ground state among collinear orders", "method": {"name": "r²SCAN", "program": "dft", "known_error": "On insulators without a U in our tests, it told rightly whether a magnet has a net moment or is an antiferromagnet in 124 of 135, missed measured ordered moments by 0.4 μB on average, and gave an order to 9 of 22 that really have none. Its competing phases and elements may have used any of our builds. Put on one zero, their energies agreed within 0.13 meV per atom in nine of ten, but about one magnetic run in fifty ended in another state."}, "notes": ["The moments are spins alone, and a site's is that within a sphere whose radius is about 0.4 of its atom's shortest bond.", "A label such as F1 counts that element's sites, in the structure's order.", "The values with spin–orbit coupling rest on a further run, with no atom moved and the spins started along c. All the others leave it out.", "Few compounds of Pa have been made, so a missing competing phase is likelier than usual.", "Where the moments lie on non-metals, the gap in r²SCAN can be far narrower than a hybrid functional's."], "caution": "Some of these results are doubtful; see the notes after them.", "values": {"magnetic_order": "antiferromagnetic", "kind_of_order_is_decided_in_this_method": false, "net_moment_μB_per_formula_unit": 0.0, "site_moments_μB": {"F1": [0.48, -0.48]}, "with_spin_orbit": {"sizes_of_spin_moments_μB": {"F": {"from": 0.0, "to": 0.48}}}, "without_it_on_the_same_k_points": {"sizes_of_spin_moments_μB": {"F": {"from": 0.0, "to": 0.48}}}, "list_of_orders_from_another_structure_or_filling": [{"order": "parallel spins", "energy_meV_per_magnetic_atom": 0}, {"order": "spins opposed in none of the F–F pairs at 2.63 Å and all at 6.16 Å", "energy_meV_per_magnetic_atom": 0.4}, {"order": "spins opposed in none of the F–F pairs at 2.63 Å and half at 6.16 Å", "energy_meV_per_magnetic_atom": 0.5}, {"order": "spins opposed in half of the F–F pairs at 2.63 Å and half at 6.16 Å", "energy_meV_per_magnetic_atom": 41}, {"order": "the ground state's order (spins opposed in half of the F–F pairs at 2.63 Å and all at 6.16 Å)", "energy_meV_per_magnetic_atom": 41}]}, "structure": {"cell": {"a": 8.678, "c": 5.325}, "sites": [["Na", "4j", 0.1992, 0.4012, 0], ["Na", "4k", 0.1124, 0.711, 0.5], ["Pa", "1a", 0, 0, 0], ["Pa", "1d", 0.5, 0.5, 0.5], ["F", "4i", 0, 0.5, 0.3122], ["F", "8l", 0.0885, 0.1888, 0.2362], ["F", "8l", 0.3171, 0.5994, 0.2614]], "relaxed_in": "r²SCAN", "starting_structure": "a calculated one from the Alexandria database"}, "ground_state": {"method": "r²SCAN", "program": "dft", "energy_above_hull_meV_per_atom": 20}, "notes_on_the_results": {"notes": ["The lowest orders lie so close that the rougher and the final runs rank them differently, so the kind of order isn't decided.", "By their coarse meshes of k-points, the list's energies can be several meV off.", "The runs in the list of orders had another structure, spin state or filling of the orbitals than the ground state, so their energies don't measure the coupling of its spins.", "The crystal's relaxation began in space group I4/m with 15 atoms in the primitive cell, and didn't keep that symmetry.", "Spins are parallel out to 2.00 Å, and opposed in all of the F1–F1 pairs at 3.33 Å.", "This is the lowest state found from nine collinear starts. The list's distances and energies, per magnetic atom, are from rougher runs with fewer k-points, on the structure to which parallel spins first relaxed. With the two compared states relaxed and with the full k-points, this state lies 1.9 meV per magnetic atom below parallel spins. The list leaves out the state without moments, which lies at +154. In the list, the states at 0, +0.4 and +0.5 are metals. The atoms that count as magnetic here are 1/5 of the F.", "This order ends lower than in the list, after a relaxation that strains the crystal by up to 1.4% and shifts atoms by up to 0.33 Å.", "Parallel spins gain 139 meV per magnetic atom by a distortion that changes the crystal's symmetry, to which an opposed order led, and the comparison allows for that."]}}